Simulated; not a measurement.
{"formula": "PdCu5Au6", "space_group": "Cmmm", "property": "electric field gradients and quadrupole couplings", "method": {"name": "r²SCAN", "program": "our DFT code", "known_error": "These runs use's own PAW data, which differ from the ground state's."}, "notes": ["The gradients are for atoms at rest. Vzz is the tensor's principal value of largest size. A coupling is the size of eQVzz/h, for the isotope's tabulated quadrupole moment Q (Stone, IAEA, INDC(NDS)-0833, 2021). A site's number counts its element's sites in the structure's order.", "Spin–orbit coupling is left out, which can move the gradients at and beside Au. In our tests it moved some heavy elements' by next to nothing, and Bi's in Bi₂Se₃ by over half.", "At Pd, Cu1 and Cu3, a coarser mesh of k-points may change the gradient by up to a quarter, or by 0.04 × 10²¹ V/m² where it is small."], "caution": "Some of these results are doubtful; see the notes after them.", "values": {"sites": {"Pd": {"Vzz_1e21_V_per_m2": -1.84, "asymmetry": 0.38, "isotope": "105Pd", "quadrupole_coupling_size_MHz": 29.4, "highest_NQR_line_MHz": 8.58}, "Cu1": {"Vzz_1e21_V_per_m2": 1.16, "asymmetry": 0.47, "isotope": "63Cu", "quadrupole_coupling_size_MHz": 6.16, "highest_NQR_line_MHz": 3.19}, "Cu2": {"Vzz_1e21_V_per_m2": null}, "Cu3": {"Vzz_1e21_V_per_m2": -0.83, "asymmetry": 0.64, "isotope": "63Cu", "quadrupole_coupling_size_MHz": 4.42, "highest_NQR_line_MHz": 2.36}, "Au1": {"Vzz_1e21_V_per_m2": -5.52, "asymmetry": 0.2, "Vzz_axis": "along a", "isotope": "197Au", "quadrupole_coupling_size_MHz": 73.1, "highest_NQR_line_MHz": 36.8}, "Au2": {"Vzz_1e21_V_per_m2": 7.25, "asymmetry": 0.62, "Vzz_axis": "at 63° to its shortest bond (to Cu)", "isotope": "197Au", "quadrupole_coupling_size_MHz": 95.8, "highest_NQR_line_MHz": 50.9}}}, "structure": {"cell": {"a": 4.023, "b": 12.057, "c": 7.341}, "sites": [["Pd", "2a", 0, 0, 0], ["Cu", "2d", 0, 0, 0.5], ["Cu", "4i", 0, 0.3353, 0], ["Cu", "4j", 0, 0.3321, 0.5], ["Au", "4l", 0, 0.5, 0.2633], ["Au", "8n", 0, 0.1689, 0.2534]], "relaxed_in": "r²SCAN", "starting_structure": "a calculated one from the Alexandria database"}, "ground_state": {"method": "r²SCAN", "program": "our DFT code", "energy_above_hull_meV_per_atom": 8, "magnetic_order": "none"}, "notes_on_the_results": {"notes": ["In 10²¹ V/m², Vzz comes out as +0.22 (asymmetry 0.51) at Cu2. That isn't given as a value, since it changes much with the k-points.", "At Au1, a coarser mesh of k-points changes the gradient by 8%.", "At Au2, a coarser mesh of k-points changes the gradient by 7%.", "By Löwdin's projections in our DFT code, Au1's d orbitals hold 9.75 electrons, and dxy + dx²−y² − (dxz + dyz)/2 − dz² is +0.01, with z along the axis of Vzz; Au2's d orbitals hold 9.76 electrons, and dxy + dx²−y² − (dxz + dyz)/2 − dz² is −0.02, with z along the axis of Vzz. These counts move charge from anions to cations, so they compare only between sites with like neighbours, and to about 0.03 electron. A positive imbalance makes Vzz more positive, but uneven p orbitals, which aren't counted, often outweigh it.", "The gradient at Pd is what is left of large parts that cancel. In our repeats of gradients over 0.3 × 10²¹ V/m² that passed our other checks, our DFT code's and VASP's sizes differed by over a quarter at 3 of 36 sites of Pd.", "The gradient at Au1 and Au2 is less sure than the known error says. Those of linear gold(I) were 11 to 38% too small, and those of square-planar gold(III) up to 1.9 mm/s off, most of all where the measured one is near zero."]}, "run_times": {"this_property": ["Our DFT code, r²SCAN single point with electric field gradients (12 atoms, 1,120 k-points): 74 s on 4 vCPUs (Intel Xeon).", "Our DFT code, r²SCAN single point with electric field gradients on a coarser k-mesh as a check (12 atoms, 480 k-points): 30 s on 4 vCPUs (Intel Xeon).", "Our DFT code, r²SCAN single point (12 atoms, 480 k-points): 2.2 min on 4 vCPUs (Intel Xeon).", "Together these used 16 vCPU-minutes."]}}